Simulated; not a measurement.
{"formula": "W5B21", "space_group": "P6_3/m", "property": "relaxed structure and ground state", "method": {"name": "r²SCAN+D3", "program": "dft", "in_general": "The crystal is relaxed with density functional theory in a plane-wave PAW code, using r²SCAN+D3, with spin. That is r²SCAN, a meta-GGA functional, with the D3(BJ) correction for dispersion forces. DFT starts from a learned potential's guess (PET-MAD or PET-OMat) where that lies near the starting structure, and from the starting structure too where the guess goes far. A few collinear magnetic orders are tried wherever a moment survives, and the relaxation keeps the starting symmetry unless such an order lowers it. All this is at 0 K, for perfectly ordered crystals, without zero-point energy, spin–orbit coupling or a Hubbard U. D3 adds an attraction between pairs of atoms, whose strength goes by their elements and their numbers of neighbours. It is used with Becke–Johnson damping and without its three-body term. D4 has one, but its pair terms differ too, since they depend on charges and have other fitted numbers. In the binding between layers, chains or molecules, that difference outweighed the triples in about half of 38 crystals that we compared. For some elements the pairs' strength can change abruptly with the number of neighbours, which put steps of up to 75 meV per atom in the energies of their measured crystals as we scaled the cells. Such steps turned up with Cr, Mn, Fe, Co, Ni, Ge, Mo, Tc, Ru, Pd, In, Sn, W, Re, Tl and Pb, though seldom with some of them.", "caveats": ["The compound usually called WB₄ is really about WB₄.₂, with triangles of B in place of a third of the W on one site, at random. This is an ordered model of it. Stoichiometric WB₄, made under high pressure, is calculated apart."]}, "notes": ["The dispersion term of r²SCAN+D3 can change abruptly with an atom's number of neighbours. As we scaled measured crystals' cells, this put steps of up to 8 meV per atom in the energies of some with W. We didn't check this crystal or its elements' references for such a step. One could make its cell and energy wrong."], "structure": {"cell": {"a": 8.941, "c": 6.323}, "sites": [["W", "2a", 0, 0, 0.25], ["W", "2c", "1/3", "2/3", 0.25], ["W", "6h", -0.0017, 0.3353, 0.25], ["B", "6h", 0.5477, 0.3362, 0.25], ["B", "12i", 0.1107, 0.2226, 0.0019], ["B", "12i", 0.1108, 0.5539, -0.005], ["B", "12i", 0.2197, 0.4438, -0.0037]], "relaxed_in": "r²SCAN+D3", "starting_structure": "a guess, made by ordering the partly filled sites of the structure that Lech et al. measured in 2015", "before_relaxation": {"space_group": "P6_3/m", "cell": {"a": 9.008, "c": 6.336}, "sites": [["W", "2a", 0, 0, 0.25], ["W", "2c", "1/3", "2/3", 0.25], ["W", "6h", 0, 0.3333, 0.25], ["B", "6h", 0.5479, 0.3333, 0.25], ["B", "12i", 0.1106, 0.2211, 0], ["B", "12i", 0.1122, 0.5561, 0], ["B", "12i", 0.2228, 0.4455, 0]]}}, "values": {"volume_Å3_per_atom": 8.42, "density_g_per_cm3": 8.7, "formation_energy_eV_per_atom": -0.236, "band_gap_eV": 0.0, "magnetic_order": "none"}, "notes_on_the_results": {"notes": ["Relaxed W₅B₂₁: space group P6_3/m, 52 atoms in the primitive cell, 8.42 Å³ per atom, 8.70 g/cm³", "Neighbours: W1 and W2 have 12 B at 2.33 to 2.36 Å and 3 W at 2.98 to 3.01 Å. W3 has 14 B at 2.30 to 2.62 Å and 2 W at 2.98 and 3.01 Å. B1 has 6 B (2 at 1.81, 2 at 1.83 and 2 at 1.87 Å) and 2 W at 2.56 and 2.62 Å. B2 has 3 B (1 at 1.71 and 2 at 1.72 Å) and 4 W (1 at 2.33, 2 at 2.35 and 1 at 2.36 Å). B3 and B4 have 4 B at 1.70 to 1.83 Å and 3 W at 2.30 to 2.36 Å.", "Formation energy: −0.236 eV per atom, from bcc W (space group Im-3m) and α-rhombohedral B (space group R-3m).", "Magnetism: no moments. No lower state came from starting with parallel or opposed spins.", "Band gap (r²SCAN+D3): none, so it is a metal. The density of states at the Fermi level, averaged over about 0.1 eV, is 0.11 per eV per atom."]}, "run_times": {"this_calculation": ["The learned potential PET-MAD, first guess at the structure, which DFT may not use (52 atoms): 17 s on 4 vCPUs (Intel Xeon).", "r²SCAN+D3 single point, 11 runs: from 7 s (52 atoms, 96 k-points, light settings) to 35 s (52 atoms, 96 k-points, spin-polarised, light settings) on 16 vCPUs (AMD EPYC), summing to 3.6 min.", "r²SCAN+D3 relaxation (52 atoms, 150 k-points, 6 steps): 17 s on 16 vCPUs (AMD EPYC).", "r²SCAN+D3 single point with band energies (52 atoms, 175 k-points, bands at 96 k-points): 28 s on 16 vCPUs (AMD EPYC).", "s-dftd3, D3 dispersion energies at several volumes (52 atoms): 1 s on 4 vCPUs (Intel Xeon).", "Together these used 71 vCPU-minutes."]}}